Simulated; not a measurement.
{"formula": "KCeO2", "space_group": "R-3m", "property": "band gap and magnetic moments under pressure", "method": {"name": "r²SCAN+U (U = 1 eV on Ce), from cells of slightly less and more volume with the shape and atoms relaxed, at 0 K", "program": "dft", "known_error": "In our tests of r²SCAN on nine mostly stiff crystals without moments, the gap's dE/d ln V was on average 1.0 eV from the measured one and its dE/dP 7 meV per GPa, though a soft crystal's error per GPa can be many times that, and those tests say nothing of a magnet's slopes."}, "notes": ["The remaining notes are on the crystal's structure and ground state.", "In our tests on UO₂, CeO₂ and CeF₃, the gap in r²SCAN+U was about 1 to 3 eV too narrow (against the measured gaps in Chen and Kaltsoyannis, J. Phys. Chem. C 126, 11426, 2022; Lukens et al., Chemical Science, 2023; and Itoh et al., Journal of Luminescence, 2009).", "r²SCAN+U can choose the wrong magnetic order, or give one to a crystal that really has none."], "values": {"gap_slope_with_pressure_meV_per_GPa": -47.0, "gap_slope_with_log_volume_eV": 3.3, "least_direct_gap_slope_with_log_volume_eV": 3.3, "log_moment_slope_with_log_volume": 0.09, "hydrostatic_bulk_modulus_GPa": 70.3}, "structure": {"cell": {"a": 3.66, "c": 18.636}, "sites": [["K", "3a", 0, 0, 0], ["Ce", "3b", 0, 0, 0.5], ["O", "6c", 0, 0, 0.2307]], "relaxed_in": "r²SCAN+U (U = 1 eV on Ce)", "starting_structure": "a calculated one from the Alexandria database"}, "ground_state": {"method": "r²SCAN+U", "program": "dft", "energy_above_hull_meV_per_atom": 0, "band_gap_eV": 1.27, "magnetic_order": "antiferromagnetic"}, "notes_on_the_results": {"notes": ["With 2% less and more volume (steps of 0.02 in ln V), and the shape and atoms relaxed, in the same magnetic order, the pressure changes by +1.47 and −1.35 GPa, which is a bulk modulus of 70.3 GPa. Each 1% of volume changes a by 0.24% and c by 0.53%.", "The r²SCAN+U gap changes by −67 meV when squeezed and by +65 meV when stretched, so dE/d ln V is 3.30 eV and dE/dP is −47.0 meV per GPa.", "The gap stays direct, so the least direct gap has nearly the same slope.", "The integral of the spin density's size, which is 0.27 μB per atom, changes by −0.19% when squeezed and by +0.18% when stretched, so d ln m/d ln V is 0.09."]}, "run_times": {"this_property": ["r²SCAN+U relaxation in a fixed cell, 7 runs (16 atoms, 135 k-points, spin-polarised): from 44 s (1 step) to 2.5 min (4 steps) on 16 vCPUs (Intel Xeon), summing to 11 min.", "r²SCAN+U single point with band energies, 3 runs (16 atoms, 135 k-points, bands at 50 k-points, spin-polarised): 34 to 59 s each on 16 vCPUs (Intel Xeon), summing to 2.5 min.", "Together these used 3.6 vCPU-hours."]}}